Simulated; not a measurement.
{"formula": "SrMgBe2H8", "space_group": "P-3", "property": "effective masses", "method": {"name": "r²SCAN without spin–orbit coupling or phonons, as the bare bands' conductivity masses, averaged over each edge's carriers at 300 K", "program": "The DFT code and BoltzTraP2 26.3.1", "known_error": "In our tests against HSE06 with spin–orbit coupling, r²SCAN's mean masses were 8% off for the electrons of 12 semiconductors and 13% off for the holes of nine, which were mostly too light."}, "notes": ["A carrier's mass is the harmonic mean over directions.", "The distance to the next band is the least at one k-point, among the states within 0.1 eV of the edge.", "Coordinates of k are in the reciprocal axes of the conventional cell.", "The remaining notes are on the crystal's structure and ground state.", "The gap in r²SCAN is typically 20 to 30% too narrow, by our tests."], "structure": {"cell": {"a": 4.501, "c": 6.915}, "sites": [["Sr", "1a", 0, 0, 0], ["Mg", "1b", 0, 0, 0.5], ["Be", "2d", "1/3", "2/3", 0.2625], ["H", "2d", "1/3", "2/3", 0.0542], ["H", "6g", 0.0558, 0.3421, 0.3166]], "relaxed_in": "r²SCAN", "starting_structure": "a calculated one from the Alexandria database"}, "values": {"electron_mass_mₑ": 0.78, "electron_masses_by_direction_mₑ": {"in the ab plane": 0.6, "along c": 2.1}, "electron_density_of_states_mass_mₑ": 2.2, "effective_density_of_conduction_states_at_300_K_per_cm3": 8.1e+19, "conduction_bottom_at": "M", "distance_to_the_next_conduction_band_eV": 1.4, "hole_mass_mₑ": 1.5, "hole_masses_by_direction_mₑ": {"in the ab plane": 1.7, "along c": 1.3}, "hole_density_of_states_mass_mₑ": 4.7, "effective_density_of_valence_states_at_300_K_per_cm3": 2.5e+20, "valence_top_at": "near k = (0.02, 0.11, 0.05)", "distance_to_the_next_valence_band_eV": 0.35}, "ground_state": {"method": "r²SCAN", "program": "dft", "energy_above_hull_meV_per_atom": 2, "magnetic_order": "none"}, "run_times": {"this_property": ["r²SCAN single point with band energies, 2 runs (12 atoms, 81 k-points): 5 s (bands at 1 k-point) and 7 s (bands at 78 k-points) on 4 vCPUs (Intel Xeon).", "r²SCAN single point with band energies, 4 runs (12 atoms, 81 k-points): from 3 s (bands at 260 k-points) to 4 s (bands at 320 k-points) on 16 vCPUs (AMD EPYC), summing to 15 s.", "BoltzTraP2, band interpolation and Boltzmann transport (12 atoms, 3 bands, 572 irreducible k-points): 7 s on 4 vCPUs (AMD EPYC).", "Together these used 5.3 vCPU-minutes."]}}